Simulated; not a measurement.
{"material": "amorphous SiO₂/largely crystalline HfO₂ with an oxide layer of 75% Sm and 25% Al", "family": "dipole layers between amorphous silica and largely crystalline hafnia", "design": {"dopant": "Sm", "codopant": "Al", "share": 25}, "added_cations_1e14_per_cm2": {"Al": 1.81, "Sm": 5.44}, "method": "Learned potentials made this structure. NEP89 quenched the two films, and PET-MAD relaxed them, and then, with every mass set to 25 u, melted the middle of the stack at 5000 K, held it at 3200 K for 4.5 ps, cooled it to 1400 K in 9 ps and then to 100 K, and relaxed it. r²SCAN in our DFT code at 500 eV (PAW, Γ point, dipole correction) then relaxed it for up to 12 steps, towards 0.12 eV/Å. Atoms tagged 0 stayed where the potentials put them, and those tagged 2 moved as one body. The undoped stacks' and crystalline oxides' values were calculated beforehand in our DFT code, with the same PAW files. A threshold shift is the vacuum step of a blank, which is the same stack with a layer of HfO₂, less this stack's. The learned potential is poor for open 4f shells, so it melted Y in place of Sm, and only the DFT relaxation tells the two apart. There Sm is trivalent, with its 4f electrons held in the core, so their levels are left out of the gap.", "check_against_measurements": "This method missed its check: for six elements, differences between mean shifts were 0.32 V off, where 0.25 was allowed and predicting no change gives 0.44. That supports a large change's direction, and not its size. The other quantities are unchecked. Measured with Al alone, in other stacks: +40 mV for each 10¹⁴/cm² (Suarez-Segovia et al., IEEE Electron Device Letters), and +0.12 V for 0.56 nm of its oxide (Zheng et al., IEEE Transactions on Electron Devices, 2022). No measured shift was compared for Sm.", "limits": "There is no silicon channel, gate metal or fixed charge, and the layer was put at the interface by hand. The potentials have no explicit long-range electrostatics. PET-MAD's energies favour large dipoles more than r²SCAN's do, so it probably exaggerates differences between layers. The slab's free faces can set its gap. The melt's height is fixed by an assumed volume for each oxide, which the added thickness mostly repeats.", "note": "This is one small glass. Its step scatters from glass to glass by 0.6 to 1.2 V, depending on the layer, so only the mean of many is a prediction. A state's shares are as our DFT code divides it among the atoms, and another division would give other shares.", "caution": "Some of these results are doubtful; see the notes after them.", "zero_of_the_shifts": "The blank only adds HfO₂ to HfO₂, which should shift nothing, yet its vacuum step lies 0.26 ± 0.05 V from that of the stack with no layer, for an unknown cause. So the zero of these shifts is unsure by about that much, and those from the blank were mostly more negative than the measured ones.", "threshold_shift_of_all_cells_V": {"mean": -0.41, "standard_error": 0.08, "cells": 128, "mean_from_the_stack_with_no_layer": -0.145}, "r2SCAN": {"vacuum_step_hafnia_less_silica_eV": 0.701, "slab_gap_eV": 3.364, "highest_filled_state_shares": {"O": 0.96, "Si": 0.0, "Hf": 0.04, "Sm": 0.0, "Al": 0.0}, "lowest_empty_state_shares": {"O": 0.67, "Si": 0.27, "Hf": 0.01, "Sm": 0.05, "Al": 0.0}, "threshold_shift_V": -2.221, "largest_force_left_eV_per_angstrom": 0.104, "dopants": {"Al": {"effective_coordination_number": 3.83, "oxygen_bond_angstrom": 1.767, "share_of_its_oxygens_on_Si": 0.38, "share_of_its_oxygens_on_Hf": 0.5}, "Sm": {"effective_coordination_number": 4.97, "oxygen_bond_angstrom": 2.317, "share_of_its_oxygens_on_Si": 0.5, "share_of_its_oxygens_on_Hf": 0.62}}, "Si_O_Si_bridges": 40, "oxygens_on_one_Si": 16, "O_O_bonds": 0}, "structure_from_the_learned_potentials": {"cell_angstrom": [10.5, 10.5, 29.0], "elements": "O Si O Si O O O Si O O Si Si O O Si Si O Si O Si O O O O O O Si O O Si Si O Si O O O O O O O O O Si O Si Si Si Si O O O O O O O O Si Si O O O O Si Si O O Si O O O O Si O O Hf O Hf O O O O O O O Hf Hf O Hf O O O O O O O O O O O Hf O Hf O O O Hf Hf O Hf O Hf O O O O Hf O O O O O Hf Hf Hf O Hf O Hf O O O O O Hf Hf O Hf Hf Hf O Hf O Hf O O O O Sm Sm Sm O O O O Al Sm O O O O Al Sm Sm O", "tags": "10011010111001110001011000111001110010000001100101111000100010110011111012112111111111122212211122222221211122212221212122211111222121122221112211111111111111111111", "positions_angstrom": [[5.979, 1.489, 12.1], [8.084, 5.656, 6.541], [2.458, 1.23, 7.738], [6.264, 10.222, 17.1], [3.977, 5.996, 9.826], [4.621, 7.228, 5.446], [2.476, 3.051, 9.802], [8.967, 0.831, 7.126], [3.95, 6.736, 12.235], [5.565, 8.189, 10.467], [1.754, 3.358, 11.234], [7.81, 8.662, 6.743], [7.625, 8.585, 8.376], [8.551, 7.436, 10.378], [2.958, 6.168, 11.058], [6.52, 9.107, 9.492], [8.011, 5.58, 8.17], [2.859, 3.557, 5.708], [8.404, 7.239, 6.214], [8.942, 9.041, 14.248], [5.014, 1.647, 7.184], [8.632, 8.667, 12.689], [9.028, 5.008, 10.597], [6.356, 9.006, 6.111], [0.539, 3.223, 7.906], [4.599, 8.04, 7.91], [6.314, 2.734, 11.083], [8.84, 3.535, 12.993], [5.734, 8.315, 13.183], [5.016, 5.669, 5.86], [3.93, 6.607, 8.336], [7.5, 9.828, 10.572], [1.219, 7.418, 9.119], [2.179, 4.892, 11.609], [9.648, 1.973, 6.177], [4.716, 5.544, 7.438], [1.626, 0.587, 10.341], [10.43, 6.488, 8.894], [6.643, 5.344, 5.776], [5.637, 10.237, 8.7], [2.336, 6.854, 8.094], [2.965, 3.714, 7.32], [6.07, 1.26, 8.331], [0.174, 3.121, 11.164], [4.781, 8.196, 11.93], [10.417, 3.417, 6.387], [4.815, 8.59, 6.38], [8.691, 8.876, 11.122], [9.85, 0.458, 8.42], [10.08, 9.697, 10.897], [5.414, 9.752, 15.576], [2.606, 2.534, 12.333], [1.798, 7.256, 10.679], [3.967, 4.629, 5.114], [7.546, 1.38, 7.684], [0.984, 8.976, 8.986], [3.861, 10.183, 15.055], [3.644, 0.997, 6.596], [3.87, 9.921, 6.165], [9.304, 4.615, 6.157], [5.674, 2.189, 9.635], [1.226, 3.705, 5.405], [8.941, 6.13, 9.459], [9.13, 3.626, 11.428], [8.76, 9.914, 6.338], [3.258, 1.998, 5.349], [0.412, 10.36, 9.591], [2.898, 8.915, 14.723], [7.933, 2.702, 10.775], [3.584, 9.288, 11.799], [3.052, 8.188, 17.842], [2.073, 2.758, 8.272], [0.896, 5.971, 15.74], [3.157, 9.076, 22.065], [2.314, 1.914, 14.38], [8.591, 7.927, 20.268], [1.405, 7.962, 22.35], [1.315, 8.039, 20.221], [4.842, 8.227, 20.202], [10.473, 4.329, 17.56], [3.097, 0.726, 16.061], [0.596, 10.204, 16.776], [5.651, 1.066, 17.705], [2.632, 2.998, 17.947], [1.76, 1.202, 17.745], [2.94, 4.24, 19.569], [6.196, 3.556, 14.77], [10.156, 0.049, 23.453], [8.404, 4.146, 23.879], [4.903, 4.146, 23.886], [3.008, 5.375, 17.668], [8.407, 1.34, 23.828], [1.407, 9.4, 23.877], [4.703, 5.283, 19.669], [6.717, 3.684, 18.25], [1.026, 2.37, 15.854], [10.154, 9.076, 22.064], [8.404, 9.398, 23.879], [4.904, 6.589, 23.829], [3.156, 5.296, 23.455], [10.152, 1.299, 21.868], [3.157, 0.045, 23.456], [1.402, 6.59, 23.822], [10.245, 7.233, 17.767], [1.401, 1.342, 23.825], [10.176, 3.496, 19.456], [10.228, 6.74, 19.737], [1.149, 0.634, 13.496], [6.655, 0.047, 23.455], [3.158, 3.826, 22.064], [8.403, 2.71, 22.353], [8.244, 2.748, 20.166], [6.651, 3.827, 22.066], [3.157, 1.299, 21.873], [4.906, 9.397, 23.882], [1.843, 4.308, 16.452], [6.65, 6.55, 21.873], [8.887, 5.176, 19.728], [6.652, 9.078, 22.063], [1.424, 2.806, 20.229], [10.155, 6.548, 21.869], [8.404, 7.962, 22.353], [6.654, 5.295, 23.457], [9.501, 0.9, 16.457], [3.045, 3.902, 14.785], [6.723, 4.934, 19.886], [2.625, 0.22, 19.157], [2.989, 8.92, 19.677], [1.408, 4.148, 23.879], [3.156, 6.549, 21.872], [4.908, 1.34, 23.831], [7.122, 10.395, 19.595], [8.406, 6.587, 23.823], [7.314, 3.978, 16.365], [6.528, 1.759, 19.5], [10.156, 3.824, 22.064], [4.905, 7.959, 22.354], [1.407, 2.71, 22.352], [10.156, 5.296, 23.452], [1.14, 5.217, 19.768], [6.789, 8.503, 19.654], [4.99, 2.751, 20.239], [4.904, 2.709, 22.356], [6.654, 1.301, 21.871], [3.958, 0.697, 13.767], [8.872, 0.188, 14.445], [7.852, 10.461, 16.908], [4.732, 6.706, 17.76], [3.805, 0.923, 11.429], [4.801, 4.857, 13.799], [5.991, 8.766, 17.752], [10.488, 8.542, 14.454], [8.467, 2.52, 15.794], [5.328, 6.538, 15.418], [6.124, 8.022, 14.863], [1.324, 8.151, 16.351], [7.81, 8.296, 15.101], [8.341, 5.553, 16.139], [6.729, 6.555, 18.788], [10.268, 1.753, 18.197], [9.919, 5.822, 16.75], [1.412, 9.252, 12.853], [7.596, 2.005, 13.757], [5.66, 4.025, 11.796]]}, "structure_after_r2SCAN": {"cell_angstrom": [10.5, 10.5, 29.0], "elements": "O Si O Si O O O Si O O Si Si O O Si Si O Si O Si O O O O O O Si O O Si Si O Si O O O O O O O O O Si O Si Si Si Si O O O O O O O O Si Si O O O O Si Si O O Si O O O O Si O O Hf O Hf O O O O O O O Hf Hf O Hf O O O O O O O O O O O Hf O Hf O O O Hf Hf O Hf O Hf O O O O Hf O O O O O Hf Hf Hf O Hf O Hf O O O O O Hf Hf O Hf Hf Hf O Hf O Hf O O O O Sm Sm Sm O O O O Al Sm O O O O Al Sm Sm O", "tags": "10011010111001110001011000111001110010000001100101111000100010110011111012112111111111122212211122222221211122212221212122211111222121122221112211111111111111111111", "positions_angstrom": [[5.934, 1.471, 11.996], [8.084, 5.656, 6.541], [2.458, 1.23, 7.738], [6.27, 10.05, 17.009], [3.958, 5.955, 9.802], [4.621, 7.228, 5.446], [2.482, 3.064, 9.796], [8.967, 0.831, 7.126], [3.95, 6.713, 12.192], [5.58, 8.111, 10.401], [1.753, 3.342, 11.241], [7.81, 8.662, 6.743], [7.625, 8.585, 8.376], [8.528, 7.41, 10.336], [2.954, 6.142, 11.04], [6.513, 9.091, 9.486], [8.011, 5.58, 8.17], [2.859, 3.557, 5.708], [8.404, 7.239, 6.214], [8.919, 8.874, 14.22], [5.014, 1.647, 7.184], [8.677, 8.525, 12.641], [9.01, 4.972, 10.571], [6.356, 9.006, 6.111], [0.539, 3.223, 7.906], [4.599, 8.04, 7.91], [6.324, 2.73, 11.03], [8.884, 3.548, 13.002], [5.763, 8.309, 13.092], [5.016, 5.669, 5.86], [3.93, 6.607, 8.336], [7.471, 9.795, 10.593], [1.215, 7.418, 9.113], [2.186, 4.876, 11.62], [9.648, 1.973, 6.177], [4.716, 5.544, 7.438], [1.569, 0.64, 10.273], [10.43, 6.488, 8.894], [6.643, 5.344, 5.776], [5.637, 10.237, 8.7], [2.336, 6.854, 8.094], [2.965, 3.714, 7.32], [6.07, 1.26, 8.331], [0.178, 3.13, 11.128], [4.792, 8.146, 11.868], [10.417, 3.417, 6.387], [4.815, 8.59, 6.38], [8.676, 8.831, 11.101], [9.85, 0.458, 8.42], [10.038, 9.68, 10.852], [5.383, 9.616, 15.485], [2.582, 2.522, 12.343], [1.782, 7.219, 10.664], [3.967, 4.629, 5.114], [7.546, 1.38, 7.684], [0.984, 8.976, 8.986], [3.828, 10.063, 15.01], [3.644, 0.997, 6.596], [3.87, 9.921, 6.165], [9.304, 4.615, 6.157], [5.705, 2.239, 9.569], [1.226, 3.705, 5.405], [8.943, 6.107, 9.456], [9.142, 3.617, 11.44], [8.76, 9.914, 6.338], [3.258, 1.998, 5.349], [0.38, 10.356, 9.582], [2.903, 8.777, 14.64], [7.962, 2.642, 10.816], [3.585, 9.201, 11.681], [3.058, 8.072, 17.773], [2.073, 2.758, 8.272], [0.701, 5.731, 15.6], [3.058, 8.807, 21.924], [2.254, 1.767, 14.38], [8.507, 7.714, 20.135], [1.306, 7.692, 22.209], [1.229, 7.8, 20.066], [4.768, 7.992, 20.063], [10.295, 4.141, 17.476], [3.029, 0.57, 16.022], [0.583, 10.044, 16.787], [5.625, 0.916, 17.529], [2.598, 2.842, 17.81], [1.685, 1.054, 17.805], [2.83, 4.04, 19.474], [6.124, 3.34, 14.705], [10.057, -0.221, 23.312], [8.305, 3.877, 23.738], [4.804, 3.876, 23.746], [2.752, 5.276, 17.603], [8.308, 1.071, 23.687], [1.309, 9.131, 23.736], [4.61, 5.029, 19.531], [6.619, 3.474, 18.178], [0.897, 2.148, 15.808], [10.056, 8.807, 21.923], [8.305, 9.129, 23.738], [4.806, 6.32, 23.689], [3.058, 5.027, 23.314], [10.053, 1.03, 21.728], [3.058, -0.224, 23.315], [1.303, 6.321, 23.681], [10.082, 7.0, 17.659], [1.302, 1.072, 23.685], [10.054, 3.282, 19.392], [10.122, 6.514, 19.617], [1.13, 0.544, 13.364], [6.557, -0.223, 23.314], [3.059, 3.557, 21.923], [8.305, 2.441, 22.212], [8.152, 2.511, 20.051], [6.552, 3.558, 21.925], [3.058, 1.03, 21.732], [4.807, 9.128, 23.742], [1.664, 4.132, 16.394], [6.551, 6.281, 21.732], [8.765, 4.962, 19.647], [6.554, 8.808, 21.922], [1.351, 2.519, 20.046], [10.056, 6.279, 21.728], [8.305, 7.692, 22.212], [6.555, 5.026, 23.316], [9.518, 0.74, 16.387], [2.913, 3.734, 14.78], [6.644, 4.741, 19.816], [2.632, 0.034, 19.115], [2.919, 8.726, 19.621], [1.309, 3.879, 23.738], [3.058, 6.28, 21.731], [4.81, 1.071, 23.691], [7.026, 10.196, 19.391], [8.308, 6.318, 23.682], [7.227, 3.732, 16.307], [6.425, 1.567, 19.366], [10.057, 3.555, 21.923], [4.806, 7.69, 22.213], [1.308, 2.441, 22.211], [10.057, 5.027, 23.311], [0.998, 4.955, 19.7], [6.716, 8.307, 19.529], [4.86, 2.486, 20.111], [4.805, 2.44, 22.215], [6.555, 1.032, 21.731], [3.919, 0.588, 13.725], [8.893, 0.013, 14.372], [7.848, 10.291, 16.786], [4.664, 6.498, 17.636], [3.768, 0.882, 11.358], [4.704, 4.719, 13.74], [5.992, 8.567, 17.599], [10.446, 8.371, 14.453], [8.446, 2.353, 15.735], [5.234, 6.436, 15.245], [6.067, 7.926, 14.782], [1.281, 7.923, 16.358], [7.761, 8.127, 15.02], [8.151, 5.36, 16.047], [6.668, 6.353, 18.719], [10.168, 1.571, 18.15], [9.742, 5.619, 16.622], [1.378, 9.066, 12.812], [7.625, 1.844, 13.646], [5.688, 4.033, 11.692]]}, "notes_on_the_results": {"known_limit": "Where our DFT code holds a lanthanide's 4f shell in the core, it uses pslibrary's PAW files with an added f projector. That projector was set by agreement with VASP, so a repeat in VASP isn't wholly independent. "}, "run_times": ["melt and quench of 2 cells with the learned potential PET-MAD, 64 runs (164 atoms): 2,030 to 4,439 s each on 4 vCPUs (AMD EPYC, Intel Xeon).", "r²SCAN relaxation in our DFT code, 128 runs (164 atoms): 111 to 1,265 s each on 16 vCPUs (AMD EPYC, Intel Xeon).", "HSE06 single point in our DFT code, 4 runs (164 atoms): 467 to 897 s each on 16 vCPUs (AMD EPYC, Intel Xeon)."]}